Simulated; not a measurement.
{"formula": "LuAlO3", "space_group": "R-3c", "property": "phonon spectrum", "method": {"name": "harmonic phonons by finite displacements in r²SCAN", "program": "Our DFT code for the forces and phonopy 4.13 for the interpolation, with our own scripts for the force constants and sums", "known_error": "In our tests of r²SCAN, 11 of 136 crystals with a measured structure had an imaginary mode, and in 7 crystals whose lowest mode was at 20i to 73i cm⁻¹, VASP's lay within 9 cm⁻¹ of it."}, "notes": ["The force constants are from frozen waves at 4 distinct wavevectors, on a superlattice that is at least 10 Å across.", "The LO–TO splitting is from Born charges and ε∞ found by perturbation theory in our DFT code with r²SCAN.", "The optical frequencies at Γ are without the shift of the longitudinal modes.", "The zone's boundary is listed only where a wave doubles the cell.", "The dispersion's lines are in the reciprocal axes of the conventional cell, and run from Γ up to the wave that doubles the primitive cell. A point with * is interpolated, which is least sure for the lowest branches, and can make a real mode imaginary. At ζ = 0 the longitudinal modes have their shift for that direction.", "A negative frequency is an imaginary one.", "Wavevectors q are in the reciprocal axes of the conventional cell.", "The remaining notes are on the crystal's structure and ground state.", "The gap in r²SCAN is typically 20 to 30% too narrow, by our tests."], "caution": "Some of these results are doubtful; see the notes after them.", "values": {"has_imaginary_modes": true, "most_imaginary_frequency_cm-1": -74, "most_imaginary_at": "Γ", "highest_frequency_cm-1": 793, "optical_frequencies_at_gamma_cm-1": [-74, -30, -30, 56, 154, 154, 221, 221, 329, 329, 420, 427, 460, 476, 476, 510, 510, 511, 511, 512, 540, 580, 580, 639, 715, 715, 781], "highest_longitudinal_frequency_at_gamma_cm-1": 793, "frequencies_at_zone_boundary_cm-1": {"q = (0, 1/2, 1)": [-31, 42, 88, 115, 115, 141, 178, 207, 236, 267, 297, 351, 360, 366, 383, 438, 449, 456, 486, 502, 525, 548, 580, 613, 648, 659, 698, 699, 705, 752], "q = (1/2, 0, 1/2)": [31, 31, 80, 80, 108, 108, 169, 169, 199, 199, 336, 336, 372, 372, 415, 415, 468, 468, 491, 491, 524, 524, 599, 599, 630, 630, 654, 654, 786, 786], "q = (0, 0, 3/2)": [87, 87, 91, 91, 91, 91, 222, 222, 222, 222, 354, 354, 419, 419, 419, 419, 461, 461, 537, 537, 537, 537, 556, 556, 632, 632, 632, 632, 770, 770]}, "dispersion_cm-1": {"(ζ, 0, 0)": {"ζ = 0": [-74, -30, -30, 0, 0, 0, 56, 154, 220, 221, 221, 329, 330, 420, 427, 460, 476, 502, 510, 511, 511, 512, 540, 580, 580, 639, 672, 715, 781, 793], "ζ = 3/4*": [54, 69, 82, 96, 113, 121, 184, 212, 220, 242, 274, 373, 380, 387, 408, 437, 460, 473, 486, 511, 526, 545, 565, 607, 621, 624, 646, 687, 762, 771], "ζ = 3/2": [-31, 42, 88, 115, 115, 141, 178, 207, 236, 267, 297, 351, 360, 366, 383, 438, 449, 456, 486, 502, 525, 548, 580, 613, 648, 659, 698, 699, 705, 752]}, "(ζ, ζ, 0)": {"ζ = 0": [-74, -30, -30, 0, 0, 0, 56, 154, 220, 221, 221, 329, 330, 420, 427, 460, 476, 502, 510, 511, 511, 512, 540, 580, 580, 639, 672, 715, 781, 793], "ζ = 1/3*": [25, 27, 73, 94, 115, 123, 176, 208, 225, 253, 316, 331, 343, 375, 409, 421, 452, 462, 491, 503, 523, 536, 575, 620, 628, 653, 669, 674, 763, 766], "ζ = 1/2": [-31, 42, 88, 115, 115, 141, 178, 207, 236, 267, 297, 351, 360, 366, 383, 438, 449, 456, 486, 502, 525, 548, 580, 613, 648, 659, 698, 699, 705, 752]}, "(0, 0, ζ)": {"ζ = 0": [-30, -30, 0, 0, 0, 56, 154, 154, 221, 221, 229, 329, 329, 420, 460, 476, 476, 510, 510, 511, 511, 512, 540, 540, 580, 580, 715, 715, 752, 781], "ζ = 3/4*": [58, 58, 61, 68, 68, 101, 186, 186, 229, 229, 259, 354, 354, 424, 429, 474, 474, 500, 500, 511, 540, 549, 552, 552, 572, 572, 694, 694, 757, 780], "ζ = 3/2": [87, 87, 91, 91, 91, 91, 222, 222, 222, 222, 354, 354, 419, 419, 419, 419, 461, 461, 537, 537, 537, 537, 556, 556, 632, 632, 632, 632, 770, 770]}}, "density_of_states": {"bin_width_cm-1": 40, "percent_of_modes": [2, 6, 9, 3, 5, 6, 3, 2, 4, 6, 5, 7, 7, 7, 5, 7, 6, 3, 2, 4], "percent_imaginary": 1.3}, "mean_frequency_cm-1": null, "zero_point_energy_meV_per_atom": null, "vibrational_entropy_J_per_K_mol_atoms": null, "isochoric_heat_capacity_J_per_K_mol_atoms": null}, "structure": {"cell": {"a": 5.225, "c": 12.522}, "sites": [["Lu", "6a", 0, 0, 0.25], ["Al", "6b", 0, 0, 0], ["O", "18e", 0.4168, 0, 0.25]], "relaxed_in": "r²SCAN", "starting_structure": "a calculated one from the Open Quantum Materials Database"}, "ground_state": {"method": "r²SCAN", "program": "our DFT code", "energy_above_hull_meV_per_atom": 63, "magnetic_order": "none"}, "notes_on_the_results": {"notes": ["There are imaginary modes at 2 of the 4 wavevectors that were calculated. The lowest calculated mode is 74i cm⁻¹ at Γ. It has 62% of its kinetic energy on O, 28% on Lu and 10% on Al, and moves the atoms mostly along c. O moves furthest. So the crystal would distort at 0 K, unless zero-point motion prevents it. Heat can make such a structure stable, which harmonic phonons can't show.", "The sums over the modes don't count as values, since they need every mode to be real. With every imaginary mode, which is 1.3% of all, taken as a real one of the same size, the sums over the zone give a mean frequency of 394 cm⁻¹, a zero-point energy of 73.3 meV per atom, and at 298 K an entropy of 19.7 and a heat capacity of 18.0 J/(K·mol of atoms).", "The remaining notes are on the crystal's structure and ground state.", "Another structure of this formula, one from the Materials Project in space group Pnma, lies 55 meV per atom below the crystal."]}, "run_times": {"this_property": ["Our DFT code, r²SCAN single point, 30 runs: from 15 s (10 atoms, 128 k-points) to 69 s (20 atoms, 64 k-points) on 4 vCPUs (AMD EPYC), summing to 22 min.", "Our DFT code, r²SCAN DFPT permittivity and Born charges with their ground state (10 atoms, 108 k-points, further k-points of its own for the field's response): 21 s on 4 vCPUs (AMD EPYC).", "phonopy, phonon spectrum and thermal properties from given force constants (10 atoms): 3 s on 4 vCPUs (AMD EPYC).", "phonopy, phonon density of states from given force constants (10 atoms): 2 s on 4 vCPUs (AMD EPYC).", "phonopy, phonon dispersion from given force constants (10 atoms): 2 s on 4 vCPUs (AMD EPYC).", "Together these used 88 vCPU-minutes."]}}